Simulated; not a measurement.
{"formula": "Rb2KAsO4", "space_group": "I-42m", "property": "refractive index and optical absorption", "method": {"name": "r²SCAN by independent particles, moved to HSE06's gap, without excitons, local fields, phonons or spin–orbit coupling", "program": "dft", "known_error": "In our tests on 54 crystals with direct gaps over 1.2 eV, it missed the refractive index measured below the gap by 3% on average, while Abbe numbers were about a quarter too high, and absorption near the edge was often only half the measured."}, "notes": ["The remaining notes are on the crystal's structure and ground state.", "The gap in r²SCAN is typically 20 to 30% too narrow, by our tests."], "values": {"refractive_index_at_long_wavelengths": 1.58, "electronic_permittivity": 2.5, "refractive_index_at_589_nm": 1.6, "birefringence_at_long_wavelengths": 0.001, "birefringence_at_589_nm": 0.002, "abbe_number": 49, "onset_of_direct_absorption_at_1_per_μm_eV": 5.63, "onset_above_band_gap_eV": 0.85, "onset_of_direct_absorption_at_10_per_μm_eV": 6.18, "direct_absorption_at_589_nm_per_μm": 0, "efficiency_of_an_ideal_solar_cell_0.5_μm_thick_by_direct_absorption_percent": 0.0}, "structure": {"cell": {"a": 6.866, "c": 6.98}, "sites": [["Rb", "4d", 0, 0.5, 0.25], ["K", "2a", 0, 0, 0], ["As", "2b", 0, 0, 0.5], ["O", "8i", 0.1426, 0.1426, 0.3582]], "relaxed_in": "r²SCAN", "starting_structure": "a calculated one from the Open Quantum Materials Database"}, "ground_state": {"method": "r²SCAN", "program": "dft", "energy_above_hull_meV_per_atom": 86, "magnetic_order": "none"}, "notes_on_the_results": {"notes": ["Every transition is moved up by 1.01 eV, which makes the least direct gap 5.00 eV, as in HSE06. The band gap in HSE06 is 4.78 eV, and without phonons nothing is absorbed between the two.", "The transition across r²SCAN's least direct gap, at Γ, is weak: its Kane energy 2|p|²/m is 0.13 eV, as a mean over polarisations (0.20 across c and 0.00 along c). That is summed over the 2 transitions within about 0.03 eV of the lowest. The first transition at that point whose mean Kane energy is 1 eV or more lies 0.64 eV higher.", "Direct absorption that is under 1 per μm, but can still matter in a thick piece, begins at the least direct gap of 5.00 eV.", "Up to 12 eV, the mean ε₂, smoothed by 0.1 eV, has peaks of 2.8 at 8.6 eV, 1.7 at 10.2 eV and 1.9 at 11.0 eV.", "The onsets share the error of HSE06's gap. In our tests on crystals other than halides to which it gave 4 to 6 eV, HSE06 missed 14 measured band gaps by 0.4 eV on average, nearly always too narrow, and 28 edges of absorption by as much, either way."]}, "run_times": {"this_property": ["HSE06 single point with band energies (8 atoms, 32 k-points, bands at 1 k-point): 28 s on 16 vCPUs (Intel Xeon).", "r²SCAN single point with independent-particle optics (8 atoms, 5×5×5 k-mesh, 65 bands, k·p interpolation between the k-points): 50 s on 4 vCPUs (Intel Xeon).", "r²SCAN single point with independent-particle optics (8 atoms, 5×5×5 k-mesh, 1 k-point for the optics, 18 empty bands): 14 s on 4 vCPUs (Intel Xeon).", "Together these used 12 vCPU-minutes."]}}